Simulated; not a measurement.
{"formula": "C12H12Br2N2Zn", "space_group": "P-1", "property": "surface energy and band edges", "of": {"face": "(0 1 -2)", "termination": "Br, with H at 0.41 Å beneath it as cut"}, "method": {"name": "r²SCAN+rVV10 on a slab, with HSE06 for the band edges that are marked so", "program": "dft", "known_error": "In our tests on ten faces, ionisation energies were on average 0.4 eV off in HSE06 and 0.8 in r²SCAN, and up to 1.1 and 1.7 too low (MgO), and seven faces' affinities 0.3 and 0.4 eV off on average, and up to 0.9 and 1.2; the surface energy is untested."}, "notes": ["The band edges are the crystal's own, and leave out the face's states in the gap.", "Layers, chains or molecules can stay where the learned potential left them, with forces under the limit, so the outer atoms' moves are unsure.", "The cut breaks no bond between nearest neighbours.", "The slab is bare and stoichiometric. A learned potential (PET-OMat) chose its cut and starting positions, from which r²SCAN+rVV10 relaxed it, with its middle held. A reconstruction may have been missed.", "The remaining notes are on the crystal's structure and ground state.", "The gap in r²SCAN+rVV10 is typically 20 to 30% too narrow, by our tests."], "structure": {"cell": {"a": 5.506, "b": 8.812, "c": 13.839, "alpha": 89.63, "beta": 97.52, "gamma": 94.5}, "sites": [["N", "2i", 0.1389, 0.3176, 0.1668], ["N", "2i", 0.2352, 0.6161, 0.3183], ["H", "2i", -0.0036, 0.461, 0.3784], ["H", "2i", -0.0004, 0.79, 0.7172], ["H", "2i", 0.0643, 0.7341, 0.0705], ["H", "2i", 0.1406, 0.9425, 0.5937], ["H", "2i", 0.2089, 0.3442, 0.5414], ["H", "2i", 0.251, 0.4148, 0.0421], ["H", "2i", 0.2607, 0.079, 0.5155], ["H", "2i", 0.2761, 0.9961, 0.3421], ["H", "2i", 0.3242, 0.9475, 0.8183], ["H", "2i", 0.3183, 0.0049, 0.0747], ["H", "2i", 0.4576, 0.7853, 0.2638], ["H", "2i", 0.5183, 0.8614, 0.068], ["Zn", "2i", 0.3924, 0.4498, 0.2549], ["C", "2i", 0.0199, 0.7818, 0.796], ["C", "2i", 0.0161, 0.8432, 0.4069], ["C", "2i", 0.0611, 0.3098, 0.5836], ["C", "2i", 0.053, 0.5808, 0.3717], ["C", "2i", 0.0566, 0.7511, 0.9925], ["C", "2i", 0.0921, 0.034, 0.5427], ["C", "2i", 0.1195, 0.3329, 0.0695], ["C", "2i", 0.2015, 0.8699, 0.8536], ["C", "2i", 0.2061, 0.8788, 0.3508], ["C", "2i", 0.2231, 0.8557, 0.9547], ["C", "2i", 0.3096, 0.7633, 0.3079], ["C", "2i", 0.4141, 0.9444, 0.0238], ["Br", "2i", 0.3413, 0.4258, 0.8462], ["Br", "2i", 0.4722, 0.7116, 0.614]], "relaxed_in": "r²SCAN+rVV10", "starting_structure": "a measured one from the Crystallography Open Database", "slab": {"atoms": 174, "thickness_A": 16.3, "surface_cell": {"a": 5.51, "b": 22.37, "gamma": 95.9}}}, "values": {"surface_energy_J_per_m2": 0.13, "ionisation_energy_eV": 6.66, "electron_affinity_eV": 2.91, "ionisation_energy_hse06_eV": 7.15, "electron_affinity_hse06_eV": 2.53, "gap_at_face_eV": 3.49, "filled_surface_states_above_valence_top_eV": 0.26, "tensile_surface_stress_averaged_over_directions_N_per_m": 0.2, "outer_atoms_move_out_from_slab_middle_A": {"Br": 0.0}}, "ground_state": {"method": "r²SCAN+rVV10", "program": "dft", "energy_above_hull_meV_per_atom": 161, "magnetic_order": "none"}, "run_times": {"this_property": ["The learned potential PET-OMat, first guess at the structure, which DFT may not use (58 atoms): 25 s on 4 vCPUs (AMD EPYC).", "The learned potential PET-OMat, screening and relaxations of candidate slabs, 5 runs: from 12 s (at most 128 atoms) to 20 min (at most 200 atoms, 7 faces) on 16 vCPUs (AMD EPYC), summing to 54 min.", "r²SCAN+rVV10 relaxation in a fixed cell, 6 runs (cell with vacuum): from 65 s (116 atoms, 3 k-points, 11 steps) to 4.1 min (232 atoms, 4 k-points, 24 steps) on 16 vCPUs (AMD EPYC), summing to 14 min.", "r²SCAN+rVV10 single point, 13 runs: from 11 s (58 atoms, 20 k-points) to 78 s (232 atoms, 6 k-points, cell with vacuum) on 16 vCPUs (AMD EPYC), summing to 7.8 min.", "r²SCAN+rVV10 single point with band energies, 5 runs: from 8 s (58 atoms, 12 k-points, bands at 1 k-point) to 3.2 min (174 atoms, 8 k-points, bands at 22 k-points, cell with vacuum) on 16 vCPUs (AMD EPYC), summing to 7.1 min.", "HSE06 single point with band energies (58 atoms, 12 k-points, bands at 8 k-points): 29 s on 32 vCPUs (Intel Xeon).", "HSE06 single point, 3 runs (cell with vacuum): from 1.8 min (116 atoms, 3 k-points) to 3.0 min (174 atoms, 2 k-points) on 16 vCPUs (AMD EPYC), summing to 7.2 min.", "Together these used 24 vCPU-hours.", "These runs were for 3 cuts of its faces together."]}}